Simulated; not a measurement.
{"material": "amorphous Si₅₄Ca₃₅La₁₁ oxynitride with 17% N", "family": "silicate glasses and oxynitrides", "design": {"base": "Si", "second": "La", "second_percent": 11, "third": "Ca", "third_percent": 35, "fourth": null, "fourth_percent": 0, "nitrogen": 17}, "nominal_atomic_percent": {"Ca": 14.17, "La": 4.45, "N": 10.12, "O": 49.4, "Si": 21.86}, "method": "One cell of this glass, which learned potentials quenched from the melt and DFT then relaxed. One cell's values scatter about the glass's. Springs kept the hot anions from pairing. So fast a quench leaves more disorder than a real glass has, and the composition may really crystallise or unmix. VASP then calculated the cells in r²SCAN+rVV10 at one k-point, without spin. A cell counts as relaxed if no force is over 0.15 eV/Å. A learned potential proposes how the ions follow a strain or a field, and directions in which it slides are pinned. That can leave one cell's modulus a fifth too high. The moduli are Voigt's averages, an upper bound. Neighbours are counted within 1.32 times the cation's usual distance to its three nearest anions, and their means are over the cations. The mean bond length averages each kind of bond's median. The formation energy is from the elements' crystals and molecules, whose runs had their own cutoff and k-meshes, with no correction. The electrons' responses are plain r²SCAN's. The spectrum is of independent electrons on a finer mesh, with the empty bands raised by HSE06's shift. Tauc's line is fitted where α is 30,000 to 200,000 per cm, and no gap is given where it ends well below the cells' lowest transitions. The index is at 633 nm, from ε∞ in a finite field, with that spectrum's dispersion.", "check_against_measurements": {"summary": "Against measurements on dense films and bulk glasses of oxides and oxynitrides, this method's mean error, and its root-mean-square error in a change, were: density 1% low and 5% (45 cases); Young's modulus 18% low and 21% (29 cases); index 1% high and 3% (34 cases); dielectric constant κ 3% low and 37% (76 cases); Tauc gap 13% low and 23% (31 cases, and 1 with no value). Over amorphous materials of all sorts, they were 1% high and 2% for 50 bond lengths, and 1% high and 13% for 53 coordination numbers. No formation energy or thermal conductivity was compared.", "properties": {"density": {"bar": "met", "least_change_taken_as_resolved": "12%"}, "Young's modulus": {"bar": "missed, with an error in a change of 21% (23% among films), against a bar of 11% and 64% for predicting no change", "least_change_taken_as_resolved": "26%"}, "refractive index": {"bar": "missed, with an error in a change of 4.1% among films, against a bar of 3.5% and 19% for predicting no change", "least_change_taken_as_resolved": "7%"}, "dielectric constant κ": {"bar": "missed, with an error in a change of 37% (45% among films), against a bar of 15% and 90% for predicting no change", "least_change_taken_as_resolved": "45%"}, "Tauc gap": {"bar": "missed, with an error in a change of 23%, against a bar of 9% and 39% for predicting no change", "least_change_taken_as_resolved": "26%"}, "mean bond length": {"bar": "missed, with an error in a change of 2.7% among films, against a bar of 2% and 22% for predicting no change", "least_change_taken_as_resolved": "4%"}, "mean coordination number": {"bar": "missed, with an error in a change of 13% (15% among films), against a bar of 10% and 69% for predicting no change", "least_change_taken_as_resolved": "17%"}}}, "atoms_in_the_cell": {"Ca": 14, "La": 5, "N": 11, "O": 49, "Si": 22}, "density_g_per_cm3": 3.494, "youngs_modulus_gpa": 99.191, "mean_coordination": 5.366, "mean_bond_length_angstrom": 2.155, "formation_energy_ev_per_atom": -2.895, "bulk_modulus_gpa": 80.479, "shear_modulus_gpa": 38.31, "failures": [], "structure_from_the_learned_potential": {"cubic_cell_side_angstrom": 11.059, "positions_angstrom": {"Ca": [[6.109, 10.947, 3.389], [2.401, 6.027, 10.01], [9.17, 10.89, 8.955], [6.597, 0.731, 0.219], [0.04, 8.792, 11.02], [5.988, 1.256, 8.103], [9.051, 6.183, 8.983], [8.301, 2.881, 3.277], [4.393, 7.866, 8.028], [4.014, 8.63, 0.78], [9.236, 8.12, 3.3], [10.453, 2.362, 10.812], [7.455, 8.562, 6.371], [6.611, 4.773, 5.826]], "La": [[1.018, 2.779, 7.839], [1.148, 2.297, 3.927], [2.5, 5.961, 5.807], [3.24, 0.849, 0.578], [4.352, 4.856, 2.622]], "N": [[0.462, 9.315, 8.757], [4.639, 10.197, 7.581], [5.239, 8.988, 5.113], [9.792, 9.108, 5.479], [8.222, 1.779, 7.455], [6.851, 7.526, 8.817], [6.673, 5.335, 10.942], [0.548, 11.024, 4.151], [4.8, 2.963, 6.837], [6.459, 8.231, 0.176], [5.316, 7.457, 2.572]], "O": [[10.218, 1.795, 2.087], [6.82, 10.902, 6.146], [2.635, 4.374, 8.021], [6.983, 7.004, 4.884], [1.73, 2.769, 10.387], [7.796, 0.858, 2.246], [4.484, 0.666, 5.226], [0.086, 0.138, 6.8], [4.908, 4.055, 9.326], [7.255, 2.845, 9.676], [10.196, 6.524, 4.83], [1.968, 7.555, 0.918], [7.785, 4.637, 7.793], [0.429, 4.29, 0.81], [7.013, 2.097, 4.868], [1.531, 10.529, 1.521], [2.243, 2.663, 1.92], [2.16, 7.201, 8.018], [10.773, 6.584, 1.872], [6.779, 4.503, 2.566], [8.992, 8.691, 10.038], [0.398, 4.261, 5.7], [2.024, 6.08, 3.236], [4.457, 0.937, 9.633], [4.514, 6.194, 4.656], [5.517, 2.824, 0.567], [3.829, 3.112, 4.197], [1.292, 7.862, 5.601], [7.041, 10.353, 9.443], [7.432, 9.223, 2.641], [4.913, 10.817, 1.491], [7.927, 6.828, 1.854], [9.011, 4.62, 1.181], [0.085, 0.897, 9.182], [10.522, 7.167, 7.321], [2.312, 2.103, 5.947], [9.82, 3.538, 8.961], [3.313, 9.723, 9.994], [2.324, 0.372, 8.191], [0.672, 8.518, 2.996], [8.765, 4.276, 5.076], [10.047, 10.155, 2.058], [4.671, 5.686, 7.218], [9.206, 0.673, 5.135], [3.041, 4.775, 0.656], [9.073, 0.565, 0.048], [4.447, 6.888, 10.116], [0.207, 6.82, 9.721], [10.578, 4.361, 3.297]], "Si": [[1.288, 7.145, 2.307], [8.328, 3.224, 8.337], [3.712, 10.766, 8.837], [9.269, 0.537, 1.661], [6.05, 6.839, 10.217], [6.718, 8.035, 1.852], [7.845, 1.212, 5.907], [10.782, 7.777, 5.789], [6.039, 3.742, 10.427], [10.198, 4.878, 4.879], [4.28, 4.232, 7.828], [10.473, 10.678, 5.372], [5.498, 7.492, 4.305], [7.387, 8.823, 9.875], [1.945, 3.633, 0.664], [3.927, 2.239, 5.587], [7.51, 5.319, 1.407], [0.817, 10.822, 8.247], [10.466, 5.005, 1.809], [5.094, 10.378, 6.01], [0.659, 7.695, 8.411], [0.565, 10.151, 2.739]]}}, "structure_relaxed_by_dft": {"cubic_cell_side_angstrom": 11.014, "positions_angstrom": {"Ca": [[6.105, 10.942, 3.39], [2.393, 6.012, 9.933], [9.149, 10.83, 8.908], [6.581, 0.742, 0.219], [0.043, 8.757, 10.987], [5.977, 1.216, 8.072], [9.016, 6.144, 8.951], [8.286, 2.87, 3.274], [4.4, 7.83, 7.951], [3.976, 8.601, 0.789], [9.204, 8.092, 3.258], [10.412, 2.369, 10.759], [7.444, 8.479, 6.351], [6.568, 4.727, 5.778]], "La": [[0.992, 2.785, 7.794], [1.144, 2.295, 3.895], [2.499, 5.935, 5.766], [3.241, 0.862, 0.594], [4.346, 4.747, 2.581]], "N": [[0.422, 9.293, 8.706], [4.644, 10.16, 7.586], [5.195, 8.856, 5.184], [9.743, 9.091, 5.451], [8.181, 1.779, 7.421], [6.834, 7.502, 8.78], [6.606, 5.315, 10.92], [0.573, 10.988, 4.139], [4.774, 2.921, 6.825], [6.417, 8.221, 0.175], [5.277, 7.437, 2.569]], "O": [[10.216, 1.788, 2.08], [6.802, 10.833, 6.102], [2.612, 4.368, 7.962], [6.992, 6.955, 4.843], [1.737, 2.76, 10.325], [7.779, 0.872, 2.234], [4.452, 0.624, 5.211], [0.065, 0.183, 6.772], [4.857, 4.038, 9.304], [7.205, 2.826, 9.658], [10.131, 6.502, 4.799], [1.96, 7.506, 0.905], [7.694, 4.63, 7.776], [0.435, 4.275, 0.805], [6.954, 2.079, 4.828], [1.551, 10.49, 1.51], [2.281, 2.698, 1.912], [2.154, 7.198, 7.967], [10.713, 6.562, 1.868], [6.773, 4.492, 2.59], [8.962, 8.666, 10.017], [0.431, 4.268, 5.673], [2.006, 6.013, 3.225], [4.457, 0.943, 9.611], [4.546, 6.07, 4.621], [5.467, 2.829, 0.61], [3.812, 3.056, 4.171], [1.288, 7.84, 5.564], [7.02, 10.332, 9.4], [7.391, 9.206, 2.656], [4.915, 10.786, 1.504], [7.89, 6.817, 1.836], [8.965, 4.587, 1.152], [0.089, 0.913, 9.151], [10.467, 7.134, 7.282], [2.284, 2.089, 5.923], [9.759, 3.562, 8.927], [3.262, 9.714, 9.987], [2.326, 0.375, 8.14], [0.693, 8.478, 2.99], [8.748, 4.207, 5.12], [10.02, 10.106, 2.052], [4.665, 5.658, 7.188], [9.174, 0.706, 5.085], [3.049, 4.785, 0.619], [9.053, 0.564, 0.04], [4.416, 6.889, 10.05], [0.204, 6.796, 9.677], [10.5, 4.336, 3.285]], "Si": [[1.283, 7.098, 2.299], [8.266, 3.222, 8.309], [3.694, 10.73, 8.818], [9.253, 0.535, 1.653], [6.017, 6.822, 10.171], [6.674, 8.023, 1.85], [7.811, 1.216, 5.872], [10.731, 7.756, 5.752], [5.986, 3.732, 10.402], [10.155, 4.86, 4.873], [4.259, 4.204, 7.796], [10.436, 10.655, 5.339], [5.485, 7.41, 4.289], [7.356, 8.796, 9.84], [1.954, 3.64, 0.637], [3.903, 2.203, 5.575], [7.473, 5.305, 1.404], [0.814, 10.794, 8.204], [10.411, 4.981, 1.794], [5.071, 10.297, 6.003], [0.646, 7.678, 8.364], [0.586, 10.109, 2.733]]}}, "run_times": ["melt and quench on the learned potential PET-MAD-S 1.6 (with VASP's single points, to correct its pressure), 6 runs (99 to 103 atoms): 5,817 to 8,461 s each on 4 vCPUs (AMD EPYC).", "r²SCAN+rVV10 relaxation in VASP, 6 runs (99 to 103 atoms): 422 to 1,008 s each on 16 vCPUs (AMD EPYC, Intel Xeon).", "r²SCAN response to a field in VASP, 4 runs (99 to 103 atoms): 1,550 to 8,578 s each on 16 vCPUs (AMD EPYC).", "r²SCAN+rVV10 force constants in VASP, 4 runs (99 to 103 atoms): 623 to 861 s each on 16 vCPUs (AMD EPYC).", "r²SCAN+rVV10 elastic constants in VASP, 6 runs (99 to 103 atoms): 791 to 1,495 s each on 16 vCPUs (AMD EPYC).", "HSE06 levels in VASP, 4 runs (99 to 103 atoms): 143 to 233 s each on 16 vCPUs (AMD EPYC).", "r²SCAN optical spectrum in VASP, 4 runs (99 to 103 atoms): 677 to 1,154 s each on 16 vCPUs (AMD EPYC)."]}